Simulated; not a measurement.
{"series": "Reduction of Mo(V) with n × fluoride, at a net charge of −1, to Mo(IV), with a proton for each electron", "what_changes": "the number of ligands, n", "about": "These values are gathered from the members' own records, and the series may have further members that aren't given here. A pair of members is compared in the methods that have both. The methods disagree on it if two put it in opposite orders, each by more than any stated margin, and it's otherwise too close to tell if one is within that margin. Signs are counted likewise. A percentage is null where the mean size is within the margin. Agreement between methods doesn't show that they're right.", "quantities": [{"quantity": "standard potential against the hydrogen electrode, in V, with 12 outer waters", "methods_and_checks": ["Single points in def2-TZVPD and SMD water, with any CCSD(T) in a local approximation (DLPNO) and near its basis limit, on B3LYP-D4's structures and vibrations of the lowest forms that a learned potential proposed, at 25 °C. Any CCSD(T) has ωB97M-V's outer waters. All methods share their arrangements, which scatter by about 6 kJ/mol a solute, so small differences between members may be chance. Against 76 potentials that were measured, or follow from measured constants, ωB97M-V's values with 12 outer waters were 0.20 V off on average (34% of their mean size), with a mean error of +0.12. The other methods' average misses were: PBE0-D3(BJ) 0.19, r²SCAN-D4 0.31, CCSD(T) 0.08 (on 12). Between like-charged cases that differ only in the ion or the ligand, the 104 changes were off by 35% of their measured mean size, and 96% of the 83 of 0.2 V or more had the right sign. Within one oxidation state, the 46 changes were off by 14% of their measured mean size, and 100% of the 35 of 0.2 V or more had the right sign. The check of ωB97M-V, whose marks were 0.3 V, 50% and 85%, was passed."], "members": [{"member": "n = 1", "note": "[MoOF(OH)₃(H₂O)]⁻ + H⁺ + e⁻ ⇌ [MoF(OH)₄(H₂O)]⁻.", "ωB97M-V": -0.3, "PBE0-D3(BJ)": -0.35, "r²SCAN-D4": -0.64}, {"member": "n = 2", "note": "[MoOF₂(OH)₂]⁻ + H₂O + H⁺ + e⁻ ⇌ [MoF₂(OH)₃(H₂O)]⁻.", "ωB97M-V": -0.12, "PBE0-D3(BJ)": -0.32, "r²SCAN-D4": -0.48}, {"member": "n = 3", "note": "[MoOF₃(OH)(H₂O)]⁻ + H⁺ + e⁻ ⇌ [MoF₃(OH)₂(H₂O)]⁻.", "ωB97M-V": -0.21, "PBE0-D3(BJ)": -0.26, "r²SCAN-D4": -0.55}, {"member": "n = 4", "note": "[MoOF₄(H₂O)]⁻ + H⁺ + e⁻ ⇌ [MoF₄(OH)(H₂O)]⁻.", "ωB97M-V": -0.21, "PBE0-D3(BJ)": -0.24, "r²SCAN-D4": -0.53}], "agreement": {"margin": 0.05, "all methods": {"on_each_member's_sign": {"agree": 4, "disagree": 0}, "on_each_pair's_order": {"agree": 2, "disagree": 2, "too_close_to_tell": 2}}, "PBE0-D3(BJ) against ωB97M-V": {"on_each_member's_sign": {"agree": 4, "disagree": 0}, "on_each_pair's_order": {"agree": 2, "disagree": 2, "too_close_to_tell": 2}, "mean_difference": -0.0825, "mean_absolute_difference_as_percent_of_the_mean_size": 39.3, "mean_absolute_difference_in_changes_between_members_as_percent_of_their_mean_size": 94.4}, "r²SCAN-D4 against ωB97M-V": {"on_each_member's_sign": {"agree": 4, "disagree": 0}, "on_each_pair's_order": {"agree": 4, "disagree": 0, "too_close_to_tell": 2}, "mean_difference": -0.34, "mean_absolute_difference_as_percent_of_the_mean_size": 161.9, "mean_absolute_difference_in_changes_between_members_as_percent_of_their_mean_size": 22.2}}}, {"quantity": "standard potential against the hydrogen electrode, in V, with no outer waters", "methods_and_checks": ["Single points in def2-TZVPD and SMD water, with any CCSD(T) in a local approximation (DLPNO) and near its basis limit, on B3LYP-D4's structures and vibrations of the lowest forms that a learned potential proposed, at 25 °C. Each species' form was chosen by ωB97M-V, allowing for outer waters, and so needn't be its lowest without them, or in another method. Against 76 potentials that were measured, or follow from measured constants, ωB97M-V's values with no outer waters were 0.47 V off on average (83% of their mean size), with a mean error of +0.43. The other methods' average misses were: PBE0-D3(BJ) 0.36, r²SCAN-D4 0.27, LC-ωPBE-D3(BJ) 0.44, CCSD(T) 0.29 (on 12). Between like-charged cases that differ only in the ion or the ligand, the 104 changes were off by 29% of their measured mean size, and 99% of the 83 of 0.2 V or more had the right sign. Within one oxidation state, the 46 changes were off by 18% of their measured mean size, and 100% of the 35 of 0.2 V or more had the right sign. The check of ωB97M-V, whose marks were 0.3 V, 50% and 85%, was missed."], "members": [{"member": "n = 1", "note": "[MoOF(OH)₃(H₂O)]⁻ + H⁺ + e⁻ ⇌ [MoF(OH)₄(H₂O)]⁻.", "ωB97M-V": -0.48, "PBE0-D3(BJ)": -0.59, "r²SCAN-D4": -0.85, "LC-ωPBE-D3(BJ)": -0.42}, {"member": "n = 2", "note": "[MoOF₂(OH)₂]⁻ + H₂O + H⁺ + e⁻ ⇌ [MoF₂(OH)₃(H₂O)]⁻.", "ωB97M-V": -0.47, "PBE0-D3(BJ)": -0.63, "r²SCAN-D4": -0.84, "LC-ωPBE-D3(BJ)": -0.46}, {"member": "n = 3", "note": "[MoOF₃(OH)(H₂O)]⁻ + H⁺ + e⁻ ⇌ [MoF₃(OH)₂(H₂O)]⁻.", "ωB97M-V": -0.34, "PBE0-D3(BJ)": -0.44, "r²SCAN-D4": -0.71, "LC-ωPBE-D3(BJ)": -0.29}, {"member": "n = 4", "note": "[MoOF₄(H₂O)]⁻ + H⁺ + e⁻ ⇌ [MoF₄(OH)(H₂O)]⁻.", "ωB97M-V": -0.34, "PBE0-D3(BJ)": -0.42, "r²SCAN-D4": -0.7, "LC-ωPBE-D3(BJ)": -0.27}, {"member": "n = 5", "note": "[MoF₅(OH)]⁻ + H⁺ + e⁻ ⇌ [MoF₅(H₂O)]⁻.", "ωB97M-V": 0.62, "PBE0-D3(BJ)": 0.46, "r²SCAN-D4": 0.09, "LC-ωPBE-D3(BJ)": 0.68}], "agreement": {"margin": 0.05, "all methods": {"on_each_member's_sign": {"agree": 5, "disagree": 0}, "on_each_pair's_order": {"agree": 8, "disagree": 0, "too_close_to_tell": 2}}, "PBE0-D3(BJ) against ωB97M-V": {"on_each_member's_sign": {"agree": 5, "disagree": 0}, "on_each_pair's_order": {"agree": 8, "disagree": 0, "too_close_to_tell": 2}, "mean_difference": -0.122, "mean_absolute_difference_as_percent_of_the_mean_size": 27.1, "mean_absolute_difference_in_changes_between_members_as_percent_of_their_mean_size": 9.4}, "r²SCAN-D4 against ωB97M-V": {"on_each_member's_sign": {"agree": 5, "disagree": 0}, "on_each_pair's_order": {"agree": 8, "disagree": 0, "too_close_to_tell": 2}, "mean_difference": -0.4, "mean_absolute_difference_as_percent_of_the_mean_size": 88.9, "mean_absolute_difference_in_changes_between_members_as_percent_of_their_mean_size": 14.6}, "LC-ωPBE-D3(BJ) against ωB97M-V": {"on_each_member's_sign": {"agree": 5, "disagree": 0}, "on_each_pair's_order": {"agree": 8, "disagree": 0, "too_close_to_tell": 2}, "mean_difference": 0.05, "mean_absolute_difference_as_percent_of_the_mean_size": 11.1, "mean_absolute_difference_in_changes_between_members_as_percent_of_their_mean_size": 5.6}}}]}